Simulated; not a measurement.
{"formula": "PrRu4P12", "space_group": "Im-3", "property": "the elastic constants, and the bulk, shear and Young's moduli", "method": {"name": "small strains, starting from the crystal as relaxed in revPBE+D3", "program": "our DFT code", "run_in": "revPBE+D3", "as_run": ["Our DFT code strained the relaxed crystal, in revPBE+D3."], "in_general": "The cell is strained slightly along each independent direction, its atoms are relaxed, and the elastic constants are read from the stresses, in the ground state's own method and magnetic order. The moduli are Hill's means for a dense polycrystal at 0 K. They say how a perfect crystal gives at first, and nothing of when it yields or breaks. Our DFT code, VASP or ABINIT gives the forces and stresses, and our own scripts fit the constants to them. Outside our DFT code they also relax the atoms, and they correct VASP's stress for its cutoff.", "caveats": ["Our PAW files hold the 4f electrons of Pr in the core, as those of a trivalent ion, so its 4f moments and levels are left out unless a method treats that shell by name."]}, "notes": ["Our DFT code strained the relaxed crystal, in revPBE+D3."], "values": {"bulk_modulus_in_GPa": 186, "shear_modulus_in_GPa": 109, "Young's_modulus_in_GPa": 273}, "structure": {"cell": {"a": 7.969}, "sites": [["Pr", "2a", 0, 0, 0], ["Ru", "8c", 0.25, 0.25, 0.25], ["P", "24g", 0, 0.1441, 0.3586]], "relaxed_in": "revPBE+D3", "starting_structure": "a calculated one from the Materials Project"}, "notes_on_the_results": {"notes": ["Elastic constants in GPa (atoms relaxed under strains of about 2%): C₁₁ = 331, C₁₂ = 114, C₄₄ = 109.", "A polycrystal, by Hill's mean: bulk modulus 186 GPa, shear modulus 109 GPa, Young's modulus 273 GPa, Poisson's ratio 0.26."]}, "run_times": {"this_calculation": ["Our DFT code, revPBE+D3 relaxation in a fixed cell for the elastic constants, 2 runs (17 atoms, 10×10×10 k-mesh): 53 s (4 steps) and 57 s (5 steps) on 16 vCPUs (AMD EPYC)."]}}